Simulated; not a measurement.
{"material": "amorphous SiO₂/largely crystalline HfO₂ with an oxide layer of 75% Ge and 25% B", "family": "dipole layers between amorphous silica and largely crystalline hafnia", "design": {"dopant": "Ge", "codopant": "B", "share": 25}, "added_cations_1e14_per_cm2": {"B": 1.81, "Ge": 5.44}, "method": "Learned potentials made this structure. NEP89 quenched the two films, and PET-MAD relaxed them, and then, with every mass set to 25 u, melted the middle of the stack at 5000 K, held it at 3200 K for 4.5 ps, cooled it to 1400 K in 9 ps and then to 100 K, and relaxed it. r²SCAN at 500 eV (PAW, Γ point, dipole correction) then relaxed it for up to 12 steps, towards 0.12 eV/Å. Atoms tagged 0 stayed where the potentials put them, and those tagged 2 moved as one body. The undoped stacks' and crystalline oxides' values were calculated beforehand in the DFT code, with the same PAW files. A threshold shift is the vacuum step of a blank, which is the same stack with a layer of HfO₂, less this stack's.", "check_against_measurements": "This method missed its check: for six elements, differences between mean shifts were 0.32 V off, where 0.25 was allowed and predicting no change gives 0.44. That supports a large change's direction, and not its size. The other quantities are unchecked. No measured shift was compared for B. No measured shift was compared for Ge.", "limits": "There is no silicon channel, gate metal or fixed charge, and the layer was put at the interface by hand. The potentials have no explicit long-range electrostatics. PET-MAD's energies favour large dipoles more than r²SCAN's do, so it probably exaggerates differences between layers. The slab's free faces can set its gap. The melt's height is fixed by an assumed volume for each oxide, which the added thickness mostly repeats.", "note": "This is one small glass. Its step scatters from glass to glass by 0.6 to 1.2 V, depending on the layer, so only the mean of many is a prediction. A state's shares are as the DFT code divides it among the atoms, and another division would give other shares.", "zero_of_the_shifts": "The blank only adds HfO₂ to HfO₂, which should shift nothing, yet its vacuum step lies 0.26 ± 0.05 V from that of the stack with no layer, for an unknown cause. So the zero of these shifts is unsure by about that much, and those from the blank were mostly more negative than the measured ones. This layer's mean shift is negative from the blank and positive from the stack with no layer, so the calculation doesn't show which way it moves a threshold.", "threshold_shift_of_all_cells_V": {"mean": -0.161, "standard_error": 0.087, "cells": 124, "mean_from_the_stack_with_no_layer": 0.099}, "r2SCAN": {"vacuum_step_hafnia_less_silica_eV": -1.376, "slab_gap_eV": 4.255, "highest_filled_state_shares": {"O": 0.94, "Si": 0.0, "Hf": 0.05, "Ge": 0.01, "B": 0.0}, "lowest_empty_state_shares": {"O": 0.43, "Si": 0.0, "Hf": 0.49, "Ge": 0.07, "B": 0.0}, "threshold_shift_V": -0.042, "largest_force_left_eV_per_angstrom": 0.095, "dopants": {"B": {"effective_coordination_number": 2.99, "oxygen_bond_angstrom": 1.374, "share_of_its_oxygens_on_Si": 0.33, "share_of_its_oxygens_on_Hf": 0.5}, "Ge": {"effective_coordination_number": 4.23, "oxygen_bond_angstrom": 1.778, "share_of_its_oxygens_on_Si": 0.35, "share_of_its_oxygens_on_Hf": 0.57}}, "Si_O_Si_bridges": 41, "oxygens_on_one_Si": 14, "O_O_bonds": 0}, "structure_from_the_learned_potentials": {"cell_angstrom": [10.5, 10.5, 29.0], "elements": "O O O O O O Si O O O O O Si Si O O Si O O Si O O Si Si O O O Si O Si Si O O O O O Si O O O Si O O Si Si Si O Si Si Si Si Si O O Si Si O O O O O Si O O Si O O O O O O O Hf O Hf Hf O Hf Hf Hf O Hf O O O O O O O Hf Hf O Hf Hf O O O O Hf O O O Hf O O O O Hf O O O O O Hf O O O Hf Hf Hf O Hf O O O Hf Hf O O O O O O O O O O Hf Hf O O O Hf O O Ge O O O O B O O O Ge Ge O O Ge O O Ge B O O O Ge", "tags": "11011101000011110100001111110101011001101010001011111001111110011000000121112121222212212121211121221121211211122111211112222122112212222121112211111111111111111111111", "positions_angstrom": [[7.468, 3.588, 11.828], [1.558, 8.246, 14.555], [5.738, 10.232, 6.298], [9.741, 0.221, 15.687], [10.14, 6.677, 15.095], [3.775, 0.429, 10.965], [6.43, 6.566, 7.526], [1.02, 7.318, 9.52], [1.25, 0.537, 7.411], [0.655, 1.933, 5.29], [3.642, 8.702, 6.736], [6.142, 5.999, 9.048], [6.56, 3.934, 16.062], [4.817, 6.403, 10.02], [10.051, 1.33, 9.078], [3.67, 5.422, 10.734], [0.728, 7.141, 7.927], [2.228, 1.817, 9.461], [9.621, 7.134, 5.38], [8.644, 1.46, 8.265], [10.139, 5.967, 7.684], [3.02, 0.403, 5.618], [0.597, 7.031, 13.87], [9.033, 1.028, 12.426], [8.093, 8.115, 11.114], [8.077, 1.092, 11.142], [10.378, 9.312, 10.707], [8.769, 6.968, 15.924], [0.461, 9.756, 5.185], [6.552, 8.365, 11.536], [0.999, 1.764, 8.447], [1.69, 6.006, 13.281], [2.16, 6.698, 7.274], [2.16, 9.656, 9.438], [5.739, 1.968, 10.637], [4.944, 6.432, 6.811], [1.363, 0.512, 5.794], [7.786, 2.602, 9.126], [9.126, 9.972, 12.849], [7.773, 0.113, 8.039], [3.116, 0.448, 9.493], [8.379, 9.39, 5.868], [2.634, 3.7, 15.6], [7.14, 9.61, 6.926], [4.124, 10.233, 6.675], [3.674, 7.267, 7.447], [1.823, 0.904, 16.367], [10.28, 2.947, 6.275], [1.317, 8.668, 10.359], [9.401, 8.72, 11.84], [0.433, 3.097, 12.927], [7.288, 2.437, 10.66], [7.425, 4.091, 14.664], [0.056, 8.493, 7.331], [9.87, 8.713, 5.879], [5.322, 0.6, 11.4], [10.402, 1.819, 12.042], [7.59, 7.197, 14.816], [10.141, 7.576, 12.691], [8.691, 8.277, 16.868], [8.347, 1.894, 13.624], [9.252, 5.818, 6.328], [8.962, 2.128, 6.813], [5.538, 7.174, 11.224], [8.167, 3.5, 13.339], [9.746, 4.379, 5.684], [3.961, 7.389, 9.042], [6.796, 8.162, 7.589], [7.65, 5.815, 6.733], [4.055, 0.388, 8.169], [0.745, 3.134, 7.591], [0.61, 2.541, 14.441], [5.333, 6.691, 22.285], [8.627, 5.607, 16.807], [2.73, 7.902, 16.529], [3.54, 2.11, 16.254], [5.332, 2.807, 23.758], [7.194, 8.129, 19.775], [3.582, 4.103, 23.388], [9.197, 10.118, 17.537], [1.833, 2.808, 23.76], [7.084, 9.354, 23.386], [0.083, 0.324, 22.0], [7.083, 2.853, 21.804], [1.815, 9.547, 20.048], [5.335, 8.059, 23.756], [5.332, 10.499, 23.81], [3.439, 1.801, 18.224], [3.581, 2.852, 21.803], [0.237, 8.106, 19.668], [3.583, 9.353, 23.386], [7.124, 3.265, 17.409], [7.08, 4.103, 23.388], [10.491, 2.835, 19.575], [8.818, 9.268, 19.434], [1.68, 4.307, 19.866], [3.583, 0.325, 21.996], [4.298, 0.494, 15.464], [8.831, 6.689, 22.286], [0.086, 8.104, 21.799], [5.517, 1.385, 20.057], [8.906, 6.881, 20.188], [0.083, 9.351, 23.387], [1.8, 1.748, 20.118], [3.584, 5.576, 21.999], [6.398, 9.291, 15.246], [3.414, 4.585, 18.149], [1.832, 6.689, 22.284], [8.771, 1.835, 20.218], [5.259, 7.015, 20.186], [5.613, 0.807, 12.985], [8.833, 8.058, 23.757], [8.832, 10.5, 23.815], [5.218, 5.685, 18.502], [0.51, 3.679, 17.785], [8.748, 4.182, 19.406], [0.084, 2.851, 21.806], [7.144, 2.711, 19.385], [1.786, 0.353, 18.479], [3.404, 3.19, 19.702], [0.081, 6.29, 18.554], [5.334, 1.44, 22.285], [3.584, 8.102, 21.801], [1.832, 5.249, 23.811], [5.332, 5.249, 23.813], [3.941, 5.118, 15.325], [1.833, 1.439, 22.288], [8.834, 2.808, 23.761], [5.755, 5.345, 16.498], [5.411, 3.996, 19.64], [8.829, 5.249, 23.814], [7.081, 5.575, 21.998], [5.64, 9.528, 19.47], [7.086, 8.104, 21.8], [1.832, 8.058, 23.755], [7.085, 0.327, 21.998], [1.834, 10.499, 23.813], [3.542, 8.369, 19.679], [0.082, 4.103, 23.39], [3.161, 9.432, 17.877], [7.131, 6.487, 18.596], [1.989, 7.058, 20.09], [8.835, 1.441, 22.289], [0.08, 5.576, 22.0], [4.157, 4.888, 13.396], [8.84, 5.724, 18.582], [6.039, 9.74, 10.879], [5.166, 3.208, 15.597], [2.105, 8.423, 11.763], [6.571, 8.493, 13.133], [6.885, 8.286, 14.441], [1.747, 3.666, 12.142], [1.54, 0.239, 13.614], [3.95, 7.171, 18.072], [5.206, 10.188, 14.277], [1.516, 5.068, 18.136], [3.994, 7.15, 15.349], [10.383, 1.122, 18.379], [2.359, 9.259, 13.277], [9.663, 4.144, 13.095], [4.058, 9.154, 13.418], [2.849, 5.037, 12.284], [6.049, 0.338, 19.28], [0.502, 9.158, 17.871], [1.924, 6.13, 16.742], [7.067, 0.715, 18.449], [0.68, 0.917, 15.044]]}, "structure_after_r2SCAN": {"cell_angstrom": [10.5, 10.5, 29.0], "elements": "O O O O O O Si O O O O O Si Si O O Si O O Si O O Si Si O O O Si O Si Si O O O O O Si O O O Si O O Si Si Si O Si Si Si Si Si O O Si Si O O O O O Si O O Si O O O O O O O Hf O Hf Hf O Hf Hf Hf O Hf O O O O O O O Hf Hf O Hf Hf O O O O Hf O O O Hf O O O O Hf O O O O O Hf O O O Hf Hf Hf O Hf O O O Hf Hf O O O O O O O O O O Hf Hf O O O Hf O O Ge O O O O B O O O Ge Ge O O Ge O O Ge B O O O Ge", "tags": "11011101000011110100001111110101011001101010001011111001111110011000000121112121222212212121211121221121211211122111211112222122112212222121112211111111111111111111111", "positions_angstrom": [[7.653, 3.552, 11.817], [2.004, 8.144, 14.453], [5.738, 10.232, 6.298], [10.187, 0.052, 15.668], [10.601, 6.724, 15.15], [3.923, 0.374, 10.932], [6.43, 6.566, 7.526], [1.043, 7.296, 9.514], [1.25, 0.537, 7.411], [0.655, 1.933, 5.29], [3.642, 8.702, 6.736], [6.142, 5.999, 9.048], [7.036, 3.851, 15.992], [4.849, 6.408, 10.01], [10.058, 1.315, 9.065], [3.781, 5.359, 10.696], [0.728, 7.141, 7.927], [2.229, 1.785, 9.477], [9.621, 7.134, 5.38], [8.644, 1.46, 8.265], [10.139, 5.967, 7.684], [3.02, 0.403, 5.618], [0.931, 7.003, 13.819], [9.23, 0.933, 12.389], [8.268, 7.976, 11.118], [8.27, 1.073, 11.108], [10.52, 9.285, 10.763], [9.198, 6.897, 15.94], [0.461, 9.756, 5.185], [6.719, 8.25, 11.528], [0.999, 1.764, 8.447], [1.878, 5.899, 13.154], [2.16, 6.698, 7.274], [2.22, 9.64, 9.421], [5.893, 1.896, 10.64], [4.944, 6.432, 6.811], [1.363, 0.512, 5.794], [7.84, 2.621, 9.123], [9.197, 9.881, 12.841], [7.773, 0.113, 8.039], [3.156, 0.441, 9.509], [8.379, 9.39, 5.868], [3.096, 3.476, 15.37], [7.14, 9.61, 6.926], [4.124, 10.233, 6.675], [3.674, 7.267, 7.447], [2.287, 0.786, 16.273], [10.28, 2.947, 6.275], [1.429, 8.623, 10.349], [9.552, 8.627, 11.865], [0.716, 2.927, 12.876], [7.429, 2.398, 10.672], [7.847, 4.091, 14.595], [0.056, 8.493, 7.331], [9.87, 8.713, 5.879], [5.487, 0.509, 11.364], [10.659, 1.627, 12.032], [8.056, 7.155, 14.806], [10.37, 7.544, 12.729], [9.06, 8.107, 17.03], [8.588, 1.84, 13.578], [9.252, 5.818, 6.328], [8.962, 2.128, 6.813], [5.61, 7.149, 11.209], [8.473, 3.439, 13.255], [9.746, 4.379, 5.684], [3.961, 7.389, 9.042], [6.796, 8.162, 7.589], [7.65, 5.815, 6.733], [4.055, 0.388, 8.169], [0.745, 3.134, 7.591], [0.855, 2.431, 14.416], [6.004, 6.513, 22.132], [9.153, 5.462, 16.708], [3.27, 7.744, 16.4], [4.029, 1.965, 16.122], [6.003, 2.629, 23.606], [7.868, 7.926, 19.594], [4.253, 3.925, 23.236], [9.724, 10.011, 17.55], [2.504, 2.63, 23.608], [7.755, 9.176, 23.233], [0.754, 0.146, 21.847], [7.754, 2.675, 21.651], [2.456, 9.359, 19.919], [6.006, 7.881, 23.604], [6.003, 10.321, 23.658], [4.05, 1.586, 18.086], [4.252, 2.674, 21.651], [0.89, 7.925, 19.519], [4.254, 9.176, 23.233], [7.636, 3.169, 17.323], [7.751, 3.925, 23.236], [11.137, 2.644, 19.449], [9.496, 9.12, 19.454], [2.335, 4.119, 19.706], [4.254, 0.147, 21.844], [4.668, 0.295, 15.371], [9.502, 6.511, 22.134], [0.757, 7.926, 21.647], [6.21, 1.183, 19.886], [9.595, 6.688, 20.011], [0.754, 9.173, 23.235], [2.451, 1.556, 19.987], [4.255, 5.398, 21.846], [6.831, 9.235, 15.179], [4.035, 4.339, 17.936], [2.503, 6.511, 22.131], [9.404, 1.661, 20.082], [5.885, 6.867, 20.038], [5.877, 0.72, 12.929], [9.504, 7.88, 23.604], [9.503, 10.322, 23.663], [5.798, 5.501, 18.411], [1.139, 3.454, 17.638], [9.417, 3.982, 19.275], [0.755, 2.673, 21.654], [7.78, 2.572, 19.282], [2.405, 0.154, 18.346], [4.033, 2.976, 19.549], [0.751, 6.084, 18.366], [6.005, 1.262, 22.133], [4.255, 7.924, 21.649], [2.503, 5.071, 23.659], [6.003, 5.071, 23.66], [4.351, 4.986, 15.297], [2.504, 1.261, 22.135], [9.505, 2.631, 23.608], [6.259, 5.264, 16.409], [6.001, 3.807, 19.552], [9.5, 5.071, 23.662], [7.752, 5.397, 21.846], [6.344, 9.34, 19.278], [7.757, 7.926, 21.648], [2.503, 7.88, 23.602], [7.756, 0.149, 21.845], [2.505, 10.321, 23.661], [4.18, 8.185, 19.531], [0.753, 3.925, 23.237], [3.776, 9.248, 17.729], [7.736, 6.164, 18.595], [2.643, 6.868, 19.946], [9.506, 1.263, 22.136], [0.751, 5.398, 21.848], [4.42, 4.853, 13.339], [9.487, 5.528, 18.46], [6.23, 9.647, 10.88], [5.646, 3.102, 15.547], [2.314, 8.347, 11.688], [6.798, 8.279, 13.136], [7.274, 8.181, 14.419], [2.057, 3.484, 12.139], [1.892, 0.168, 13.542], [4.495, 6.954, 17.944], [5.58, 10.018, 14.172], [2.141, 4.851, 17.955], [4.529, 7.059, 15.209], [11.001, 0.928, 18.305], [2.704, 9.198, 13.163], [9.976, 4.011, 12.941], [4.4, 9.05, 13.264], [3.072, 4.914, 12.271], [6.748, 0.143, 19.112], [1.087, 8.969, 17.745], [2.598, 5.858, 16.5], [7.784, 0.527, 18.288], [1.085, 0.82, 15.008]]}, "run_times": ["melt and quench of 2 cells with the learned potential PET-MAD, 64 runs (167 atoms): 2,628 to 5,734 s each on 4 vCPUs (AMD EPYC, Intel Xeon).", "r²SCAN relaxation, 127 runs (167 atoms): 89 to 947 s each on 16 vCPUs (AMD EPYC, Intel Xeon).", "HSE06 single point, 4 runs (167 atoms): 550 to 1,149 s each on 16 vCPUs (AMD EPYC, Intel Xeon)."]}